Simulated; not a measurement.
{"formula": "C21H10BrClMnNO4", "space_group": "P-1", "property": "orbital make-up of the electronic states", "method": {"name": "r²SCAN+rVV10, with Löwdin's projections of the states", "program": "our DFT code", "known_error": "In our tests on 61 crystals, our DFT code and VASP agreed within 0.05 eV on a centre and 1 point on a share nine times in ten, but another choice of orbitals often changes a share by 10 to 60% of itself, and typically moves a centre by 0.1 eV, or by 0.3 for an early metal's d and 0.7 for a metal's p."}, "notes": ["Our DFT code projects the states on free atoms' orbitals, made orthogonal by Löwdin's method, and our own script averages over energy, so counts and shares are approximate.", "A shell's centre is the mean energy of the middle 80% of its filled states, over all its element's atoms, and its marks are the means around their 10% and 90% points. Its count includes its share of the bonds, so a formally empty shell has one too.", "Energies are from the valence-band top, and states are counted down to −12 eV. A shell may have gaps between its marks, so its centre is a mean and needn't be a level. Weight in a distant band can pull a mark far out, and the centre too.", "The shares of the highest filled and the lowest empty state are means over any states that are degenerate with them. Those within 0.3 eV can differ, since a flatter band nearby can outweigh that state.", "The rest of the states lies in shells that aren't named, such as most elements' outer s, or in no orbital, as between the atoms. Most metals' empty p shells aren't projected on, so their neighbours' counts and shares take in part of that weight.", "These states are calculated without spin–orbit coupling, which would split Br 4p."], "caution": "Some of these results are doubtful; see the notes after them.", "values": {"filled_shells": {"N 2p": {"electrons_per_atom": 3.5, "centre_eV": -5.43, "lower_mark_eV": -9.9, "upper_mark_eV": -2.2}, "H 1s": {"electrons_per_atom": 0.7, "centre_eV": -6.06, "lower_mark_eV": -10.0, "upper_mark_eV": -3.6}, "Mn 3d": {"electrons_per_atom": 5.8, "centre_eV": -1.49, "lower_mark_eV": -5.9, "upper_mark_eV": -0.1}, "C 2p": {"electrons_per_atom": 2.6, "centre_eV": -5.27, "lower_mark_eV": -9.5, "upper_mark_eV": -1.4}, "O 2p": {"electrons_per_atom": 4.4, "centre_eV": -5.87, "lower_mark_eV": -8.7, "upper_mark_eV": -2.3}, "Br 4p": {"electrons_per_atom": 5.5, "centre_eV": -1.26, "lower_mark_eV": -2.4, "upper_mark_eV": -0.2}, "Cl 3p": {"electrons_per_atom": 5.1, "centre_eV": -3.28, "lower_mark_eV": -6.7, "upper_mark_eV": -1.6}}, "shares_within_0.3_eV_of_the_valence_band_top_percent": {"Mn 3d": 49, "Br 4p": 22, "C 2p": 16, "O 2p": 10, "Cl 3p": 1, "N 2p": 1, "the rest": 1}, "shares_within_0.3_eV_of_the_conduction_band_bottom_percent": {"C 2p": 56, "O 2p": 17, "N 2p": 17, "Mn 3d": 4, "Br 4p": 3, "Cl 3p": 1, "the rest": 3}, "shares_of_the_highest_filled_state_percent": {"Mn 3d": 45, "C 2p": 21, "Br 4p": 19, "O 2p": 11, "Cl 3p": 2, "N 2p": 1, "the rest": 1}, "shares_of_the_lowest_empty_state_percent": {"C 2p": 56, "O 2p": 19, "N 2p": 15, "Mn 3d": 4, "Br 4p": 2, "the rest": 3}}, "structure": {"cell": {"a": 7.675, "b": 8.319, "c": 16.257, "alpha": 76.98, "beta": 75.53, "gamma": 68.6}, "sites": [["N", "2i", 0.2186, 0.2921, 0.2573], ["H", "2i", -0.0104, 0.8509, 0.9215], ["H", "2i", 0.0407, 0.2224, 0.6086], ["H", "2i", 0.0761, 0.3017, 0.8045], ["H", "2i", 0.0582, 0.801, 0.6312], ["H", "2i", 0.174, 0.0943, 0.9314], ["H", "2i", 0.1951, 0.6055, 0.2833], ["H", "2i", 0.2672, 0.6375, 0.8238], ["H", "2i", 0.2953, 0.6278, 0.5232], ["H", "2i", 0.3809, 0.8416, 0.0521], ["H", "2i", 0.4633, 0.6376, 0.1816], ["Mn", "2i", 0.3876, 0.0382, 0.2812], ["C", "2i", 0.001, 0.3327, 0.8676], ["C", "2i", 0.0554, 0.2135, 0.9411], ["C", "2i", 0.036, 0.7564, 0.9764], ["C", "2i", 0.0438, 0.349, 0.6136], ["C", "2i", 0.0523, 0.6764, 0.6251], ["C", "2i", 0.0829, 0.3915, 0.319], ["C", "2i", 0.0879, 0.5541, 0.3255], ["C", "2i", 0.1478, 0.5138, 0.1214], ["C", "2i", 0.1809, 0.4162, 0.5601], ["C", "2i", 0.1908, 0.6009, 0.9628], ["C", "2i", 0.1858, 0.5791, 0.5648], ["C", "2i", 0.2418, 0.3578, 0.1766], ["C", "2i", 0.242, 0.4836, 0.0363], ["C", "2i", 0.2763, -0.0086, 0.3897], ["C", "2i", 0.3014, 0.5519, 0.883], ["C", "2i", 0.3958, 0.2401, 0.1206], ["C", "2i", 0.3941, 0.3233, 0.0324], ["C", "2i", 0.4522, 0.3967, 0.8797], ["C", "2i", 0.4401, 0.9123, 0.6823], ["C", "2i", 0.5005, 0.279, 0.954], ["C", "2i", 0.4725, 0.1877, 0.7136], ["O", "2i", 0.21, 0.9544, 0.4599], ["O", "2i", 0.3289, 0.8843, 0.6566], ["O", "2i", 0.3888, 0.3346, 0.7089], ["O", "2i", 0.496, 0.0966, 0.153], ["Br", "2i", 0.1505, 0.9619, 0.2275], ["Cl", "2i", 0.3555, 0.2913, 0.488]], "relaxed_in": "r²SCAN+rVV10", "starting_structure": "a measured one from the Crystallography Open Database"}, "ground_state": {"method": "r²SCAN+rVV10", "program": "our DFT code", "energy_above_hull_meV_per_atom": 313, "magnetic_order": "none"}, "notes_on_the_results": {"notes": ["What a shell has below the lowest energy that is counted, as in the 2s bands of N, O and F, is left out, so its count can be short. That limit may run through a band here, so the marks and centres of H 1s may depend on it.", "The remaining notes are on the crystal's structure and ground state.", "Its volume ends 8% smaller than in the measured structure from which it began. The calculation leaves out thermal and zero-point expansion.", "In our tests on crystals of molecules, so narrow a gap in r²SCAN+rVV10 was typically 25 to 40% narrower than HSE06's."]}, "run_times": {"this_property": ["Our DFT code, r²SCAN+rVV10 single point with density of states (78 atoms, 48 k-points, 256-point k-mesh for the density of states): 8.2 min on 16 vCPUs (Intel Xeon)."]}}